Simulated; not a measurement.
{"formula": "ScAl3N4", "space_group": "Cm", "property": "vacancy", "of": {"defect": "N vacancy", "site": ["N", "2a", 0.5628, 0, 0.2479], "charge": 0}, "method": {"name": "r²SCAN supercell, relaxed in a fixed cell", "program": "dft", "known_error": "In 25 pure metals the vacancy's energy was 0.3 eV from the measured one on average and up to 1.1 eV off, and five vacancies other than O's in compounds with a gap were 0.2 to 1.1 eV too low; no alloy or metallic compound was checked, and of magnetic compounds only two oxides, whose O vacancies were 0.3 and 0.9 eV too high."}, "notes": ["It is in a supercell of 96 atoms that repeats every 11.1 Å.", "In the compound the chemical potential of N is at most its element's, and wherever it is lower, the vacancy costs less by as much.", "Only the neutral defect was calculated, though in a crystal with a gap a charged one may cost less.", "An element's sites are numbered in the order in which the structure lists them.", "The remaining notes are on the crystal's structure and ground state.", "The gap in r²SCAN is typically 20 to 30% too narrow, by our tests."], "values": {"formation_energy_with_its_atom_put_in_its_element_eV": 4.5, "the_same_with_no_atom_moved_eV": 4.9, "element_as": "N₂ molecules", "change_of_net_moment_muB": 1.0}, "structure": {"cell": {"a": 11.564, "b": 3.205, "c": 5.596, "beta": 118.94}, "sites": [["Sc", "2a", 0, 0, 0], ["Al", "2a", 0.2402, 0, 0.8994], ["Al", "2a", 0.4946, 0, 0.4882], ["Al", "2a", 0.7479, 0, 0.4151], ["N", "2a", 0.052, 0, 0.6956], ["N", "2a", 0.3007, 0, 0.2941], ["N", "2a", 0.5628, 0, 0.2479], ["N", "2a", 0.7946, 0, 0.7943]], "relaxed_in": "r²SCAN", "starting_structure": "an ordered model of a disordered alloy, made by putting other elements into a structure from the Materials Project or the Crystallography Open Database and relaxing it with the learned potential PET-OMat"}, "ground_state": {"method": "r²SCAN", "program": "dft", "energy_above_hull_meV_per_atom": 157, "magnetic_order": "none"}, "notes_on_the_results": {"notes": ["Of the sites that DFT relaxed, the cheapest is N3.", "Relaxing moves the nearest atoms: 2 Al by 0.01 Å outwards on average; 2 Sc by 0.15 Å inwards on average.", "The crystal's gap in r²SCAN is 4.26 eV, and the vacancy leaves 1.0 electrons in it, about 0.9 eV above the valence band, and 1.0 electrons in it, about 1.2 eV above the valence band, and 1.0 electrons in it, about 2.5 eV above the valence band, and 2.0 empty states in it, about 3.7 eV above the valence band. Further empty levels lie down to about 0.2 eV under the conduction band.", "A learned potential (PET-OMat) gave DFT its first guesses, and found no other low minimum by pushing the atoms around this vacancy. Also relaxed: N1, 0.53 eV higher (its largest move is Sc's 0.13 Å and its highest filled level lies about 2.6 eV above the valence band); N4, 0.85 eV higher (its largest move is Sc's 0.17 Å and its highest filled level lies about 2.7 eV above the valence band). A further site was relaxed only with that potential, which puts N2 higher, though it can misrank them."]}, "run_times": {"this_property": ["The learned potential PET-OMat, relaxations of a supercell with a vacancy (95 atoms, 4 defect positions): 45 s on 16 vCPUs (Intel Xeon).", "r²SCAN relaxation in a fixed cell, 7 runs (6 k-points): from 21 s (95 atoms, 6 steps) to 84 s (95 atoms, spin-polarised, 4 steps) on 16 vCPUs, summing to 4.5 min.", "r²SCAN single point, 7 runs (95 atoms, spin-polarised): from 27 s (6 k-points) to 58 s (16 k-points) on 16 vCPUs (AMD EPYC), summing to 3.9 min.", "r²SCAN single point, 5 runs: from 4 s (8 atoms, 72 k-points) to 2.4 min (95 atoms, 6 k-points, spin-polarised) on 4 vCPUs, summing to 7.3 min.", "Together these used 2.9 vCPU-hours.", "Its runs, timed or not, include those on the perfect crystal, but not any shared ones behind its element's energy."]}}